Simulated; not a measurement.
{"material": "amorphous Si₂₁Se₇₉", "family": "infrared chalcogenide glasses", "design": {"base": "Se", "second": "Si", "second_percent": 21, "third": null, "third_percent": 0, "fourth": null, "fourth_percent": 0}, "nominal_atomic_percent": {"Se": 79.0, "Si": 21.0}, "method": "One cell of this glass, which learned potentials quenched from the melt and DFT then relaxed. One cell's values scatter about the glass's. The melts were cooled under a load, which was chosen to bring six trial glasses near their measured densities. So fast a quench leaves more disorder than a real glass has, and the composition may really crystallise or unmix. VASP then calculated the cells in r²SCAN+rVV10 at one k-point, without spin. A cell counts as relaxed if no force is over 0.15 eV/Å. A learned potential proposes how the ions follow a strain or a field, and directions in which it slides are pinned. That can leave one cell's modulus a fifth too high. The moduli are Voigt's averages, an upper bound. Neighbours are counted within 0.4 Å of the sum of their covalent radii but not across four-membered rings, and their means are over the atoms. The mean bond length averages each kind of bond's median. The formation energy is from the elements' crystals and molecules, whose runs had their own cutoff and k-meshes, with no correction. The electrons' responses are plain r²SCAN's. The spectrum is of independent electrons on a finer mesh, with the empty bands raised by HSE06's shift. Tauc's line is fitted where α is 100,000 to 400,000 per cm. The index is at 1550 nm, from that spectrum alone. The index leaves out the defects' absorption, below the Tauc gap or under 0.25 eV in r²SCAN. A nearly gapless cell's index can be a fifth from the others'.", "check_against_measurements": {"summary": "Against measurements on chalcogenide films and glasses, this method's mean error, and its root-mean-square error in a change, were: density 3% low and 4% (32 cases, and 1 with no value); Young's modulus 14% low and 20% (32 cases); index 7% high and 11% (18 cases); dielectric constant κ 4% high and 24% (8 cases, and 2 with no value); Tauc gap 22% low and 29% (27 cases). Over amorphous materials of all sorts, they were 1% high and 2% for 50 bond lengths, and 1% high and 13% for 53 coordination numbers. Between like materials the Tauc gap did no better than predicting no change. There were too few cases to judge dielectric constant κ. No formation energy or thermal conductivity was compared.", "properties": {"density": {"bar": "met", "least_change_taken_as_resolved": "10%"}, "Young's modulus": {"bar": "missed, with an error in a change of 20%, against a bar of 13% and 44% for predicting no change", "least_change_taken_as_resolved": "22%"}, "refractive index": {"bar": "missed, with an error in a change of 11%, against a bar of 3.5% and 22% for predicting no change", "least_change_taken_as_resolved": "13%"}, "mean bond length": {"bar": "missed, with an error in a change of 2.7% among films, against a bar of 2% and 22% for predicting no change", "least_change_taken_as_resolved": "4%"}, "mean coordination number": {"bar": "missed, with an error in a change of 13% (15% among films), against a bar of 10% and 69% for predicting no change", "least_change_taken_as_resolved": "17%"}}, "failed": {"Tauc gap, between like materials": "an error in a change of 29%, against a bar of 9% and 24% for predicting no change"}}, "atoms_in_the_cell": {"Se": 79, "Si": 21}, "density_g_per_cm3": 3.648, "youngs_modulus_gpa": 8.942, "mean_coordination": 2.42, "mean_bond_length_angstrom": 2.311, "formation_energy_ev_per_atom": -0.229, "static_dielectric_constant": 6.121, "refractive_index": 2.226, "bulk_modulus_gpa": 8.811, "shear_modulus_gpa": 3.359, "electronic_dielectric_constant": 5.068, "hse06_gap_between_levels_at_gamma_ev": 2.229, "failures": [], "structure_from_the_learned_potential": {"cubic_cell_side_angstrom": 14.5, "positions_angstrom": {"Se": [[14.497, 12.998, 12.735], [6.053, 14.204, 2.745], [5.323, 10.364, 11.685], [6.244, 9.163, 8.01], [7.955, 12.57, 8.301], [3.288, 11.566, 5.501], [0.258, 0.081, 9.219], [11.395, 13.177, 8.47], [2.826, 0.258, 2.461], [1.505, 8.465, 5.787], [3.441, 13.539, 11.282], [13.901, 6.884, 10.353], [12.273, 9.891, 12.945], [12.219, 12.514, 4.663], [13.539, 0.017, 11.185], [14.446, 10.043, 8.815], [12.182, 4.421, 8.334], [14.077, 8.316, 2.63], [7.661, 10.365, 2.661], [5.318, 8.364, 5.993], [5.576, 11.846, 5.636], [2.341, 12.653, 7.467], [3.191, 5.186, 6.013], [14.475, 2.406, 3.476], [11.883, 8.98, 3.373], [14.133, 7.314, 6.32], [2.057, 9.343, 13.553], [0.869, 9.757, 3.816], [7.447, 4.394, 10.924], [5.973, 2.896, 14.246], [5.791, 7.518, 9.608], [9.653, 2.737, 13.453], [8.88, 9.232, 13.246], [3.032, 14.127, 0.175], [9.774, 12.604, 11.788], [8.312, 5.841, 14.307], [4.833, 0.613, 8.255], [12.026, 4.326, 1.345], [10.588, 6.242, 11.562], [4.106, 8.503, 10.915], [4.777, 11.956, 10.079], [1.541, 12.972, 3.255], [1.322, 2.25, 9.21], [11.609, 0.832, 2.164], [9.901, 12.061, 5.169], [3.805, 4.267, 8.127], [11.16, 3.339, 4.934], [8.939, 8.391, 5.21], [8.398, 14.206, 2.336], [0.082, 1.948, 14.299], [5.712, 8.468, 14.444], [9.132, 6.627, 8.218], [12.83, 8.924, 7.629], [9.23, 0.987, 6.285], [10.6, 11.897, 0.908], [10.7, 8.05, 1.594], [6.766, 12.16, 14.288], [13.361, 3.738, 11.848], [10.488, 7.029, 6.367], [2.652, 1.615, 5.64], [6.357, 6.352, 3.383], [8.25, 3.198, 2.554], [11.472, 2.235, 8.904], [9.205, 2.009, 8.417], [10.112, 9.787, 9.707], [0.233, 11.819, 7.203], [3.982, 10.658, 2.035], [5.951, 14.097, 5.065], [6.198, 3.039, 5.455], [2.267, 5.612, 12.502], [12.125, 5.049, 3.58], [4.125, 2.753, 11.246], [13.885, 6.729, 14.12], [6.948, 0.63, 11.368], [12.843, 14.486, 5.72], [4.166, 3.52, 2.678], [7.535, 5.367, 7.004], [2.693, 6.974, 1.549], [14.255, 13.033, 1.655]], "Si": [[6.302, 4.051, 3.418], [8.392, 12.137, 1.422], [3.114, 2.07, 7.839], [0.748, 14.239, 0.002], [6.29, 2.726, 11.996], [9.766, 12.049, 9.589], [10.655, 9.757, 0.073], [12.338, 5.225, 10.451], [13.23, 2.354, 1.585], [1.591, 7.161, 14.056], [10.313, 10.374, 11.884], [8.036, 3.643, 0.332], [9.11, 4.749, 12.461], [7.089, 7.018, 5.454], [3.591, 8.889, 0.68], [6.039, 10.426, 1.073], [9.664, 13.363, 7.011], [4.823, 0.694, 10.552], [12.454, 1.607, 4.143], [3.969, 3.338, 4.948], [0.014, 5.678, 12.198]]}}, "structure_relaxed_by_dft": {"cubic_cell_side_angstrom": 14.594, "positions_angstrom": {"Se": [[0.022, 13.075, 12.604], [5.973, 14.454, 2.9], [5.542, 10.271, 11.793], [6.936, 8.918, 8.398], [8.076, 12.253, 7.715], [3.037, 11.924, 5.464], [0.173, 0.237, 9.233], [11.475, 12.914, 8.296], [2.725, 0.181, 2.275], [1.609, 8.058, 5.324], [3.321, 13.164, 11.266], [13.348, 6.422, 10.018], [12.066, 10.281, 12.831], [12.804, 13.15, 4.995], [13.555, 0.046, 11.182], [0.1, 9.837, 8.974], [11.616, 3.403, 8.847], [14.176, 8.626, 2.206], [7.549, 10.552, 2.667], [5.805, 8.258, 6.428], [5.353, 11.779, 5.504], [2.403, 12.714, 7.642], [3.185, 5.333, 6.559], [0.539, 2.612, 3.429], [12.063, 9.514, 2.965], [14.354, 7.1, 6.379], [2.182, 9.46, 13.34], [0.814, 9.709, 3.85], [6.93, 4.077, 11.309], [5.819, 2.681, 0.216], [6.36, 7.327, 9.977], [9.443, 2.635, 13.753], [8.743, 9.278, 13.193], [3.112, 13.926, 0.098], [9.285, 12.548, 11.366], [8.081, 5.742, 14.502], [4.834, 0.642, 8.635], [12.841, 4.535, 1.153], [10.037, 5.927, 11.397], [4.483, 8.314, 11.029], [4.983, 11.826, 10.151], [1.298, 13.142, 3.166], [1.251, 2.388, 9.305], [12.129, 1.139, 2.36], [10.465, 13.024, 4.664], [3.98, 4.31, 8.543], [11.898, 3.954, 4.851], [9.154, 8.986, 5.397], [8.241, 14.388, 2.231], [0.376, 1.873, 14.291], [5.67, 8.442, 0.086], [10.623, 6.674, 7.516], [13.225, 8.914, 7.385], [9.314, 1.083, 6.655], [10.317, 12.174, 0.638], [10.694, 8.385, 1.456], [6.455, 12.212, 14.387], [13.057, 3.786, 12.307], [11.114, 7.661, 5.437], [2.994, 1.762, 5.893], [6.972, 6.602, 3.525], [8.294, 3.226, 2.814], [10.499, 1.696, 10.042], [8.503, 1.555, 8.816], [10.168, 9.618, 9.621], [0.259, 11.877, 7.75], [3.76, 10.586, 2.04], [6.062, 14.003, 5.191], [6.411, 3.538, 5.905], [1.857, 5.735, 12.189], [13.025, 5.412, 3.337], [3.737, 2.364, 11.82], [13.719, 7.33, 13.653], [6.648, 0.367, 11.909], [13.142, 0.637, 6.019], [4.347, 3.974, 3.12], [8.616, 5.543, 6.894], [2.37, 6.982, 1.194], [14.332, 12.951, 1.334]], "Si": [[6.537, 4.364, 3.778], [8.146, 12.306, 1.331], [3.192, 2.165, 8.146], [0.841, 14.218, 14.416], [5.909, 2.442, 12.547], [9.714, 11.834, 9.251], [10.484, 10.019, 14.467], [11.871, 4.784, 10.626], [13.821, 2.477, 1.576], [1.382, 7.362, 13.744], [10.075, 10.43, 11.733], [7.901, 3.573, 0.601], [8.728, 4.535, 12.658], [7.68, 7.242, 5.618], [3.482, 8.884, 0.552], [5.864, 10.464, 1.146], [9.82, 13.453, 6.831], [4.594, 0.44, 10.918], [13.063, 2.073, 4.231], [4.175, 3.651, 5.373], [14.174, 5.772, 12.048]]}}, "run_times": ["melt and quench on a learned NEP in LAMMPS, and an anneal on PET-MAD-S 1.6, 6 runs (100 atoms): 1,043 to 1,323 s each on 4 vCPUs (AMD EPYC).", "r²SCAN+rVV10 relaxation in VASP, 6 runs (100 atoms): 426 to 1,752 s each on 16 vCPUs (AMD EPYC, Intel Xeon).", "r²SCAN response to a field in VASP, 4 runs (100 atoms): 963 to 1,831 s each on 16 vCPUs (AMD EPYC, Intel Xeon).", "r²SCAN+rVV10 force constants in VASP, 4 runs (100 atoms): 584 to 815 s each on 16 vCPUs (AMD EPYC).", "r²SCAN+rVV10 elastic constants in VASP, 6 runs (100 atoms): 671 to 1,159 s each on 16 vCPUs (AMD EPYC, Intel Xeon).", "HSE06 levels in VASP, 4 runs (100 atoms): 189 to 225 s each on 16 vCPUs (AMD EPYC, Intel Xeon).", "r²SCAN optical spectrum in VASP, 4 runs (100 atoms): 489 to 670 s each on 16 vCPUs (AMD EPYC, Intel Xeon)."]}